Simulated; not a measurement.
{"formula": "Sr2CuO2Br", "space_group": "R-3m", "property": "point defect", "of": {"defect": "N on O's site"}, "method": {"name": "DD-RSH-CAM supercell at one k-point, with the atoms held where r²SCAN left them after a search in PBEsol, and corrected for its size", "program": "VASP 6.6.1, with our DFT code for the band gap and the permittivities, and pydefect 0.10.1 for the correction", "known_error": "Four deep acceptors' levels were 0.4 to 1.2 eV deeper than measured."}, "notes": ["Charges from +1 to −1 were calculated, in a supercell of 48 atoms whose images lie 10.7 Å apart. There, at one mean-value k-point, away from Γ, VASP relaxed eight defect structures with PBEsol, and then, with r²SCAN, the best at each charge that the defect held. A relaxation stops, often at its first step in the second functional, once it is predicted to gain under 4 meV more in the first or 8 meV in the second, and that gain is counted. One that runs out of steps may have up to 50 meV left. The size correction (after Kumagai and Oba) uses a static permittivity of 7.4.", "Each charge's spin was chosen at a k-point that splits degenerate levels, and in PBEsol unless another came close there, so a higher one may be the true one. Only the nearest neighbours are listed, so longer bonds may be left out.", "The remaining notes are on the crystal's structure and ground state.", "r²SCAN puts Cu's and Ag's filled d levels too high, so such a compound's gap is typically 0.8 to 1.5 eV too narrow, and can close."], "caution": "Some of these results are doubtful; see the notes after them.", "structure": {"cell": {"a": 4.043, "c": 28.322}, "sites": [["Sr", "6c", 0, 0, 0.2475], ["Cu", "3a", 0, 0, 0], ["O", "6c", 0, 0, 0.0633], ["Br", "3b", 0, 0, 0.5]], "relaxed_in": "r²SCAN", "starting_structure": "a measured one from the Crystallography Open Database"}, "values": {"host_band_gap_eV": 5.52, "stable_charges": [1, 0, -1], "transition_levels": [{"charges": "+1/0", "above_valence_band_eV": 1.65, "below_conduction_band_eV": 3.87}, {"charges": "0/-1", "above_valence_band_eV": 3.38, "below_conduction_band_eV": 2.14}]}, "ground_state": {"method": "r²SCAN", "program": "our DFT code", "energy_above_hull_meV_per_atom": 0, "magnetic_order": "none"}, "notes_on_the_results": {"notes": ["VASP then ran DD-RSH-CAM on four of the defect's structures and on the perfect cell, with the atoms held. Those are the states that were stable in r²SCAN or might become so, and the hybrid hasn't tested any other charge. The valence-band top is the perfect cell's highest level, moved by r²SCAN's step from its k-point to the true top, and the gap of 5.5 eV is DD-RSH-CAM's by our DFT code. DD-RSH-CAM's share of exact exchange falls from 100% at short range to 28% at long range, which is the inverse of the crystal's electronic permittivity, and is half way between at 0.4 Å. In our tests DD-RSH-CAM gives Cu₂O its measured gap, but makes those of CuCl, CuBr and CuI 0.5 to 0.8 eV too wide.", "As the Fermi level rises through the gap, the defect's charge goes from +1 to 0, then −1. (+1/0) lies 1.65 eV above the valence-band top and 3.87 eV below the conduction-band bottom. (0/−1) lies 3.38 eV above the valence-band top and 2.14 eV below the conduction-band bottom.", "Counting from the valence-band top, the study from r²SCAN's energies, in HSE06's gap of 4.2 eV, has (+1/0) at 1.05 eV; (0/−1) at 2.38 eV. That puts (+1/0) 3.13 eV and (0/−1) 1.80 eV below HSE06's conduction-band bottom.", "At a charge of −1, it has 1 Cu at 1.76 Å and 3 Sr at 2.42 Å, where O had 1 Cu at 1.79 Å and 3 Sr at 2.42 Å. At a charge of 0, with one unpaired electron and 71% of the atoms' spin on one N, it has 1 Cu at 1.74 Å and 3 Sr at 2.46 to 2.52 Å, where O had 1 Cu at 1.79 Å and 3 Sr at 2.42 Å. At a charge of +1, with two unpaired electrons and 65% of the atoms' spin on one N, it has 1 Cu at 1.72 Å and 3 Sr at 2.56 to 2.59 Å, where O had 1 Cu at 1.79 Å and 3 Sr at 2.42 Å.", "At a charge of 0, DD-RSH-CAM leaves a force of 0.7 eV/Å, net of any in the perfect cell, on an atom, so that state might gain up to some tenths of an eV by relaxing."]}, "run_times": {"this_property": ["Our DFT code, r²SCAN DFPT permittivity and Born charges with their ground state (6 atoms, 121 k-points, further k-points of its own for the field's response): 17 s on 4 vCPUs (AMD EPYC).", "Our DFT code, RPA@r²SCAN dielectric matrix at one q-point with its ground state (6 atoms, 4 k-points, 1,200 empty bands, 150 eV screening cutoff): 11 s on 16 vCPUs (Intel Xeon).", "Our DFT code, DD-RSH-CAM single point (6 atoms, 100 k-points): 28 s on 16 vCPUs (Intel Xeon).", "Our DFT code, DD-RSH-CAM's screened stand-in single point with band energies (6 atoms, 100 k-points, bands at 1 k-point): 69 s on 16 vCPUs (Intel Xeon).", "Our DFT code, r²SCAN single point (6 atoms, 100 k-points): 4 s on 4 vCPUs (AMD EPYC).", "Our DFT code, HSE06 single point with band energies (6 atoms, 100 k-points, bands at 1 k-point): 21 s on 16 vCPUs (AMD EPYC).", "Our DFT code, r²SCAN single point with band energies (6 atoms, 144 k-points, bands at 4 k-points): 4 s on 4 vCPUs (AMD EPYC).", "Our DFT code, r²SCAN DFPT Γ-point phonons, permittivity and Born charges with their ground state (6 atoms, 121 k-points, further k-points of its own for the field's response): 15 s on 16 vCPUs (AMD EPYC).", "pydefect, finite-size charge corrections, 15 runs: 2 to 3 s each on 4 vCPUs, summing to 40 s.", "Its runs, timed or not, include those on the perfect crystal, and the semilocal search for the defect's structures."]}}